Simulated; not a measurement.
{"step": "CCHCHCC* → CHCC* + CHC*", "face": "Mo₅Si₃(110)", "about": "Part of a network of reactions for the thermal atomic layer deposition of Mo5Si3 on itself. The slab was cut from the crystal at rev-vdW-DF2's lattice (a = 9.661, c = 4.905 Å), and is 6.8 Å thick, with its lowest 39% of atoms held and Si outermost. In rev-vdW-DF2 it had the lowest surface energy of 18 endings of 3 low-index faces that aren't polar, each in its smallest cell, at chemical potentials midway between those of the film's equilibria with its two neighbouring solids. In rev-vdW-DF2's tests of this slab with Cl, CO and an adatom, a finer k-mesh than the energies' moved an energy of adsorption by up to 0.01 eV (0.7%), a wider cell (where the site was the same) by 0.010 eV (0.5%), and more held layers by 0.11 eV (5.8%), where the percentages are of those energies' mean size.", "method": "Plane-wave PAW DFT in our DFT code. rev-vdW-DF2 made the structures and vibrations, from starts that learned potentials proposed, and r²SCAN+rVV10, optB88-vdW and RPBE are single points on those structures. optB88-vdW is close kin to rev-vdW-DF2, so their agreement shows little, and RPBE has no dispersion, so it binds large fragments too weakly. A star marks what is adsorbed. Each fragment is alone in its cell on a clean face, where a film that grows is crowded and rough. Energies are electronic, with no zero-point energy unless they say so. The slab is Mo30Si24, with its lowest 21 atoms held, in a cell of 1.01 nm² by 25 Å, with a dipole correction. Its k-mesh is 2×2 shifted for structures and 3×3 for energies, which are extrapolated from a Gaussian smearing of 0.2 eV. Each energy had a search for lower electronic states. rev-vdW-DF2's also tested for a magnet, and the other methods have spin only where it found one. Wavenumbers are with the slab held still, so by the reduced mass the stretch of a bond to one of its atoms is too low, by up to about half where that atom is much the lighter. Reactants and products are each at their lowest found, and apart, from runs that aren't among those timed here. Atoms count as bonded within 1.22 times the sum of their covalent radii plus 0.1 Å, and hollows of different stacking aren't told apart.", "search": "The learned potential PET-MAD began 18 scans and 40 guesses with the bonds half made, and refined the lowest, which it also tried at 24 other places. Another learned potential climbed from 32 copies of the lowest tops. DFT tried 3 of the lowest paths, and a lower one may exist. Moves between sites and conformers are taken to be faster than the step. One calculator jumped between all these structures, which is the likely cause of any warning on its trajectory's energy.", "known_errors": ["Against 15 barriers of small molecules on Ru, Rh, Ir and NiAl, derived from measurements (three are those of functionals that match molecular beams, one of them RPBE), the mean absolute error was 0.41 eV (46% of the mean size) in rev-vdW-DF2, 0.50 (55%) in r²SCAN+rVV10, 0.35 (39%) in optB88-vdW and 0.16 (18%) in RPBE. On average rev-vdW-DF2 put the 7 from the gas 0.56 eV (77%) too low, the 5 splittings on the surface 0.29 eV (31%) too low and the 3 recombinations 0.28 eV (22%) too high. In rev-vdW-DF2, 29 differences between them of over 0.2 eV (0.87 on average) were 58% off, and 86% had the right sign. So rev-vdW-DF2 missed our pass mark (0.2 eV and 25%, with differences under 50% off and 85% right in sign). RPBE met it. Trends between faces are barely tested. No measured case had a halogen, a precursor or a large ligand, or was on Mo or a silicide.", "A random 162 steps were searched again on PET-MAD alone, about three times as hard and from another seed. In rev-vdW-DF2 its top was over 0.1 eV lower (about 14% of a typical barrier) in 24, and that much higher in 11. Only 10 of the lower ones were converged saddles that lead to the products, and those were at most 0.5 eV lower.", "As a test of the program alone, VASP made r²SCAN+rVV10 single points on the same structures for 1099 steps of smaller fragments without spin. Its barriers differed from our DFT code's by a mean 0.004 eV (0.6% of their mean size), and by at most 0.03."], "outcome": "The top is a saddle that was converged on DFT's forces, with a negative curvature along its mode. DFT relaxations from its two sides gave the structures before and after it. Those could stop at 0.05 eV/Å, so either may be a shelf and no true minimum.", "top_above_the_reactants_eV": {"rev-vdW-DF2": 1.83, "r²SCAN+rVV10": 1.95, "optB88-vdW": 1.91, "RPBE": 1.91, "range": "0.12 eV, 6% of their mean size (0.12 eV without RPBE)"}, "reaction_energy_eV": {"rev-vdW-DF2": 0.65, "r²SCAN+rVV10": 0.67, "optB88-vdW": 0.68, "RPBE": 0.68, "range": "0.03 eV, 4% of their mean size (0.03 eV without RPBE)", "signs": "agree"}, "rates": {"about": "By transition-state theory, at kT/h over the highest in free energy of the top and the two sides, with no tunnelling, diffusion or count of equivalent paths. Where two fragments meet, a constant is per site, and is to be multiplied by both coverages. The adsorbate's atoms vibrate harmonically on a rigid slab, with imaginary modes and those under 50 cm⁻¹ raised to that, which understates the entropy of what is loosely bound.", "°C": [200, 300, 400], "forward": {"rev-vdW-DF2_zero_point_change_to_the_top_eV": -0.11, "rev-vdW-DF2_prefactor_over_the_top_at_300_°C_per_s": "7.1e+12", "log10_rate_constant_per_s": {"rev-vdW-DF2": [-5.6, -2.3, 0.0], "r²SCAN+rVV10": [-6.9, -3.4, -0.9], "optB88-vdW": [-6.5, -3.0, -0.6], "RPBE": [-6.4, -3.0, -0.6], "range": [1.3, 1.1, 0.9], "range_without_RPBE": [1.3, 1.1, 0.9]}}, "backward": {"rev-vdW-DF2_zero_point_change_to_the_top_eV": -0.01, "rev-vdW-DF2_prefactor_over_the_top_at_300_°C_per_s": "3.0e+12", "log10_rate_constant_per_s": {"rev-vdW-DF2": [0.0, 2.2, 3.7], "r²SCAN+rVV10": [-1.1, 1.3, 3.0], "optB88-vdW": [-0.5, 1.7, 3.3], "RPBE": [-0.5, 1.8, 3.4], "range": [1.1, 0.9, 0.7], "range_without_RPBE": [1.1, 0.9, 0.7]}}}, "in_rev-vdW-DF2": {"apart": {"CCHCHCC*": "C to 2 Mo and 1 Si; C to 1 Si; C to 2 Mo", "CHC*": "C to 2 Mo and 1 Si; C to 2 Mo", "CHCC*": "C to 2 Mo and 1 Si; C to 1 Mo; C to 1 Si"}, "along_the_path": {"before": {"eV_against_the_top_on_the_structures_mesh": -1.71, "parting_C3–C5_Å": 1.41, "bonded": "C to 2 Mo; C to 2 Mo and 1 Si"}, "top": {"eV_against_the_top_on_the_structures_mesh": 0.0, "parting_C3–C5_Å": 2.21, "bonded": "C to 2 Mo and 1 Si (×2); C to 1 Mo; C to 1 Si; C to 1 Mo and 1 Si"}, "after": {"eV_against_the_top_on_the_structures_mesh": -0.48, "parting_C3–C5_Å": 3.23, "bonded": "C to 2 Mo; C to 1 Mo; C to 1 Si; C to 1 Mo and 1 Si; C to 2 Mo and 1 Si"}}, "at_the_top": {"bonds_to_the_slab_Å": {"C1–Mo(s)": [2.05, 2.24], "C1–Si(s)": [2.28], "C2–Mo(s)": [2.43], "C3–Si(s)": [1.94], "C5–Si(s)": [2.22], "C5–Mo(s)": [2.35], "C7–Si(s)": [1.94], "C7–Mo(s)": [2.15, 2.18]}, "own_bonds_Å": {"C1–C2": 1.3, "C2–C3": 1.39, "C3–H4": 1.09, "C5–H6": 1.09, "C5–C7": 1.4}, "bader_charge_e": -2.79, "bader_charges_e": {"C1": -0.6, "C2": -0.32, "C3": -0.55, "H4": 0.08, "C5": -0.41, "H6": 0.07, "C7": -1.06}, "work_function_eV": {"clean": 4.92, "with_it": 4.55}, "d_band_centre_of_the_bonded_atoms_when_clean_eV": -0.32, "largest_move_of_a_slab_atom_Å": 0.2, "wavenumbers_cm-1": "307i 153 238 276 286 341 399 420 469 501 534 556 771 821 982 1021 1095 1170 1716 3026 3049", "structure_Å": "C1 0.00 0.00 0.53; C2 0.98 0.59 1.14; C3 2.29 0.85 1.53; H4 2.61 0.84 2.57; C5 3.28 -1.05 1.03; H6 3.77 -1.29 1.98; C7 2.47 -1.97 0.34; Si(s) 1.28 -1.16 -0.95; Mo(s) 0.44 1.56 -1.02; Mo(s) -1.35 -0.52 -0.92; Si(s) 2.77 2.10 0.13; Mo(s) 4.19 -1.82 -0.99; Si(s) 4.55 0.44 0.00; Mo(s) 2.20 -3.75 -0.84"}}, "run_times": ["a search for a fragment's poses with the learned potential PET-MAD (61 atoms): 383 s on 16 vCPUs (Intel Xeon).", "a search for a step's saddles with the learned potential PET-MAD (61 atoms): 1,128 s on 16 vCPUs (Intel Xeon).", "rev-vdW-DF2 search for a saddle and its ends in our DFT code, with the learned potential PET-MAD choosing the steps, 2 runs (61 atoms): 265 to 608 s each on 16 vCPUs (AMD EPYC, Intel Xeon).", "rev-vdW-DF2 relaxation of a slab in our DFT code (54 atoms): 20 s on 16 vCPUs (AMD EPYC).", "rev-vdW-DF2 single point on a slab in our DFT code, with a search for lower electronic states, 3 runs (54 to 61 atoms): 17 to 158 s each on 16 vCPUs (AMD EPYC, Intel Xeon).", "r²SCAN+rVV10 single point on a slab in our DFT code, with a search for lower electronic states, 2 runs (54 to 61 atoms): 51 to 106 s each on 16 vCPUs (AMD EPYC).", "optB88-vdW single point on a slab in our DFT code, with a search for lower electronic states, 2 runs (54 to 61 atoms): 41 to 48 s each on 16 vCPUs (AMD EPYC, Intel Xeon).", "RPBE single point on a slab in our DFT code, with a search for lower electronic states, 2 runs (54 to 61 atoms): 32 to 41 s each on 16 vCPUs (AMD EPYC, Intel Xeon).", "searches for saddles and their ends with a learned potential, and not DFT (61 atoms): 28 s on one shared H100.", "rev-vdW-DF2 force constants of an adsorbate by finite differences in our DFT code, 2 runs (61 atoms): 175 to 260 s each on 16 vCPUs (AMD EPYC, Intel Xeon)."]}